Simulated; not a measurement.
{"formula": "V4SnC2As", "space_group": "P-6m2", "property": "relaxed structure and formation energy", "method": {"name": "r²SCAN", "program": "dft", "known_error": "On magnetic metals in our tests, it missed measured formation enthalpies by 0.08 eV per atom and volumes by 2% on average. Its competing phases and elements may have used any of our builds. Put on one zero, their energies agreed within 0.13 meV per atom in nine of ten, but about one magnetic run in fifty ended in another state."}, "notes": ["A learned potential took the relaxation's first steps, and DFT finished it. No distortion of lower symmetry was looked for, except any that an order of spins or orbitals brings, so the crystal may be unstable against one.", "The values with spin–orbit coupling rest on a further run, with no atom moved and the spins started along c. All the others leave it out.", "The hull is built from a list of measured and predicted phases of these elements, in the same method. Most of those were relaxed by a learned potential and then loosely by DFT, which in a few left the potential's cell as it was.", "In our tests the cohesive energies of 22 transition metals missed by 0.4 eV per atom on average, and a compound carries its elements' errors in proportion.", "The states at the Fermi level are averaged over about 0.1 eV.", "A label such as V1 counts that element's sites, in the structure's order.", "Our list of phases has no other structure of this formula, so none was compared.", "r²SCAN puts grey tin, the reference for Sn, about 0.1 eV per atom too far below white tin, the metal (against the real difference in Mehl et al., arXiv:2010.07168). So a metal's formation energy can be about 0.1 eV too high for each Sn atom, as our fit to measured intermetallics also finds, with a wide scatter. That changes its energy above the hull only where elemental Sn is a competing phase.", "r²SCAN can give a metal moments that are too large, or that the real one lacks, and can choose the wrong order."], "caution": "Some of these results are doubtful; see the notes after them.", "structure": {"cell": {"a": 3.099, "c": 12.162}, "sites": [["V", "2g", 0, 0, 0.3541], ["V", "2h", "1/3", "2/3", 0.1858], ["Sn", "1a", 0, 0, 0], ["C", "2i", "2/3", "1/3", 0.2667], ["As", "1d", "1/3", "2/3", 0.5]], "relaxed_in": "r²SCAN", "before_relaxation": {"source": "a calculated one from the Open Quantum Materials Database", "space_group": "P-6m2", "cell": {"a": 3.091, "c": 12.278}, "sites": [["V", "2g", 0, 0, 0.3523], ["V", "2h", "1/3", "2/3", 0.1838], ["Sn", "1a", 0, 0, 0], ["C", "2i", "2/3", "1/3", 0.2652], ["As", "1d", "1/3", "2/3", 0.5]]}}, "values": {"formation_energy_eV_per_atom": -0.509, "energy_above_hull_meV_per_atom": 52, "cohesive_energy_eV_per_atom": 5.51, "band_gap_eV": 0.0, "states_at_fermi_level_per_eV_per_atom": 0.52, "unenhanced_sommerfeld_coefficient_mJ_per_K2_per_mol_of_atoms": 1.23, "density_g_per_cm3": 6.92, "volume_Å3_per_atom": 12.64, "magnetic_order": "ferromagnetic", "kind_of_order_is_decided_in_this_method": false, "net_moment_μB_per_formula_unit": 1.07, "formation_energy_with_spin_orbit_eV_per_atom": -0.509, "band_gap_with_spin_orbit_eV": 0.0, "states_at_fermi_level_with_spin_orbit_per_eV_per_atom": 0.53, "dimensions_of_bonding": 3, "is_polar": false, "nearest_neighbours_Å": {"V–C": 2.04, "V–As": 2.52, "V–Sn": 2.88}, "neighbours": {"V1": "3 C at 2.08 Å, 3 As at 2.52 Å and 9 V (3 at 2.72 and 6 at 3.10 Å) [VC₃As₃ octahedron, angles 76 to 96°]", "V2": "3 C at 2.04 Å, 9 V (3 at 2.72 and 6 at 3.10 Å) and 3 Sn at 2.88 Å", "Sn": "6 V at 2.88 Å and 6 Sn at 3.10 Å [anticuboctahedron]", "C": "6 V (3 at 2.04 and 3 at 2.08 Å)", "As": "6 V at 2.52 Å"}, "lowest_mixture_of_other_formulas": [{"formula": "V6C5", "space_group": "P3_112", "share_of_atoms": 0.55, "formation_energy_eV_per_atom": -0.662, "structure_is_from": "the Materials Project"}, {"formula": "V4As3", "space_group": "C2/m", "share_of_atoms": 0.245, "formation_energy_eV_per_atom": -0.629, "structure_is_from": "the Materials Project"}, {"formula": "Sn", "share_of_atoms": 0.125}, {"formula": "V3As", "space_group": "Pm-3n", "share_of_atoms": 0.08, "formation_energy_eV_per_atom": -0.527, "structure_is_from": "the Materials Project"}], "energy_above_that_mixture_meV_per_atom": 52}, "notes_on_the_results": {"notes": ["Through its 3 C and 3 As, V1 shares a face with 1 V, edges with 9 V, and corners with 9 V (V–C/As–V 138 to 178°). Through its 3 C, V2 shares edges with 3 V, and corners with 9 V (V–C–V 99 to 178°). That count leaves out Sn.", "The formation energy is relative to bcc V, grey Sn, graphite and black As (not its usual form).", "The magnetic order is undecided, since the lowest states are too close to rank with confidence."]}, "run_times": {"relaxation_and_ground_state": ["The learned potential PET-OMat, first guess at the structure, which DFT may not use (8 atoms): 20 s on 4 vCPUs (Intel Xeon).", "r²SCAN single point, 10 runs: from 7 s (8 atoms, 363 k-points, light settings) to 30 s (8 atoms, 1,024 k-points, spin-polarised) on 4 vCPUs (AMD EPYC), summing to 2.6 min.", "r²SCAN single point, 7 runs (spin-polarised): from 12 s (16 atoms, 216 k-points, light settings) to 36 s (32 atoms, 108 k-points, light settings) on 16 vCPUs (AMD EPYC), summing to 2.3 min.", "r²SCAN relaxation, 2 runs (spin-polarised): 12 s (8 atoms, 432 k-points, 5 steps) and 24 s (16 atoms, 192 k-points, 4 steps) on 16 vCPUs (AMD EPYC).", "r²SCAN single point, 2 runs (8 atoms, 363 k-points, spin-polarised, light settings): 80 s to 2.0 min each on 4 vCPUs (AMD EPYC).", "r²SCAN single point with band energies (8 atoms, 1,024 k-points, bands at 204 k-points, spin-polarised): 17 s on 16 vCPUs (AMD EPYC).", "r²SCAN single point with density of states (8 atoms, 300 k-points, 2,400-point k-mesh for the density of states, spin-polarised): 14 s on 16 vCPUs (AMD EPYC).", "r²SCAN+SOC single point with density of states (8 atoms, 300 k-points, 2,400-point k-mesh for the density of states): 28 s on 16 vCPUs (AMD EPYC).", "Together these used 88 vCPU-minutes."]}}